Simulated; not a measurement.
{"material": "amorphous Ti₀.₇Si₀.₃O₂ on GaN", "family": "amorphous insulators on GaN and silicon carbide", "design": {"channel": "GaN", "host": "Ti", "guest": "Si", "share": 0.3, "nitrogen": 0}, "what": "one cell of amorphous Ti₀.₇Si₀.₃O₂", "formula": "Ti25O72Si11", "method": "Quenched from the melt with the learned potential PET-MAD, which also gave the vibrations, and relaxed with its cell in r²SCAN (our DFT code). The gap with vibrations is from one snapshot, so its difference from the gap at rest is noisy. A gap is at Γ. It passes over one filled level for every 20 anions, and up to as many empty ones that are spread over fewer than ten atoms. The number of empty levels that are passed over is 1 in r²SCAN, 2 in HSE06, and in dielectric-dependent PBE0 0 at rest and 4 in the snapshot. So those four gaps may not all end on the same level. With no empty level passed over in each, and the same filled ones, the gaps would be 3.61, 4.84, 6.47 and 6.28 eV. Our DFT code is version 0.2.0, and VASP is version 6.6.1, in our patched build r10. PET-MAD gives forces in two ways, as the gradient of its energy and by a quicker direct prediction, which needn't agree with it. This cell was quenched with the gradient, and the glasses in the method's own check against measurements with the direct forces. The optical permittivity is from r²SCAN in VASP.", "check_against_measurements": {"summary": "Barriers for holes were compared with 18 photoemission values from three groups, mostly of simple oxides on GaN. A change of insulator within one group's values was 0.63 eV off, against 1.03 eV for predicting no change, but among the metal oxides alone it was hardly better than predicting no change. Barriers for electrons failed the same check (1.6 eV off, no better than no change), and oxynitrides, the interface's own dipole and the other properties are unchecked.", "properties": {"barrier for holes": {"bar": "missed, with an error in a change of 0.63 eV, where 0.5 was allowed and predicting no change gives 1.03", "least_change_taken_as_resolved": "0.65 eV"}}, "failed": {"barrier for electrons": "an error in a change of 1.63 eV, against a bar of 0.50 and 1.60 for predicting no change"}}, "known_limit": "Against 12 measured cases on GaN and SiC, ten of this method's conduction edges were within about 0.8 eV, as often high as low. MgO's was about 3 eV too low, and that of an oxide of Al and Ti 1.5 eV too high. So a change in the barrier for electrons between insulators was no better than predicting none.", "caveats": ["By our own rule, a cell is partly crystallised if its cations' strongest Bragg peak is over half a perfect crystal's. Glassy ones have 0.15 to 0.4 of it, and some lie between.", "The hybrid's gaps of these glasses can miss those of real films by about 2 eV either way. Silica's is 9.9 eV against a measured 8.9 (Afanas'ev and Stesmans, 2000), and MgO's barriers on GaN are 2.3 eV for holes and 0.1 for electrons, against a measured 1.2 and 2.8 (Supardan and colleagues, 2019)."], "quench_ps": 13.8, "partly_crystallised": false, "density_g_cm3": 2.41, "optical_permittivity_zz": 2.979, "gap_ev": {"r2scan": 3.66, "hse06": 4.94, "dielectric_dependent_pbe0": 6.471, "dielectric_dependent_pbe0_with_vibrations": 6.531}, "cations": {"Si": {"anions_around": 4.0, "median_bond_angstrom": 1.627}, "Ti": {"anions_around": 4.44, "median_bond_angstrom": 1.83}}, "largest_force_left_ev_angstrom": 0.051, "structure_from_learned_potential": {"lattice_angstrom": [[12.165, 0.0, 0.0], [0.0, 12.165, 0.0], [0.0, 0.0, 12.165]], "sites_fractional": [["Ti", 0.4132, 0.0345, 0.6815], ["O", 0.8054, 0.6476, 0.1392], ["O", 0.9524, 0.1455, 0.494], ["Ti", 0.1206, 0.7895, 0.2142], ["Ti", 0.2366, 0.8415, 0.8193], ["Ti", 0.1676, 0.6073, 0.7806], ["O", 0.8757, 0.7589, 0.3699], ["Ti", 0.7468, 0.8569, 0.3672], ["Ti", 0.8668, 0.2217, 0.2269], ["O", 0.2022, 0.4493, 0.307], ["Si", 0.6408, 0.0878, 0.3096], ["O", 0.5782, 0.3151, 0.5565], ["O", 0.6515, 0.9879, 0.397], ["Si", 0.236, 0.9891, 0.0598], ["Ti", 0.4965, 0.0134, 0.0826], ["Si", 0.5791, 0.8098, 0.946], ["Ti", 0.0422, 0.7923, 0.666], ["O", 0.0849, 0.8885, 0.793], ["Ti", 0.0304, 0.4288, 0.9699], ["O", 0.5418, 0.0508, 0.7623], ["O", 0.8614, 0.5524, 0.563], ["O", 0.1239, 0.5019, 0.8794], ["O", 0.765, 0.1284, 0.2855], ["Ti", 0.2047, 0.9593, 0.5003], ["O", 0.1907, 0.31, 0.7397], ["O", 0.1569, 0.0968, 0.0749], ["Si", 0.2508, 0.2062, 0.7961], ["O", 0.9319, 0.0584, 0.6951], ["O", 0.7535, 0.3914, 0.6663], ["O", 0.6641, 0.9002, 0.8957], ["O", 0.8012, 0.3572, 0.2259], ["O", 0.0018, 0.2256, 0.2906], ["O", 0.5155, 0.7413, 0.8487], ["O", 0.6668, 0.7973, 0.4666], ["Ti", 0.8848, 0.6931, 0.8097], ["O", 0.4868, 0.0192, 0.5554], ["O", 0.7647, 0.3468, 0.4547], ["O", 0.6442, 0.726, 0.026], ["O", 0.2942, 0.833, 0.4677], ["Ti", 0.5009, 0.5676, 0.3025], ["O", 0.3786, 0.8809, 0.7554], ["O", 0.7284, 0.9762, 0.6161], ["O", 0.9735, 0.0849, 0.9192], ["O", 0.1884, 0.7514, 0.6815], ["Ti", 0.1146, 0.3889, 0.6419], ["O", 0.2763, 0.2335, 0.9255], ["O", 0.0815, 0.8692, 0.3361], ["O", 0.2353, 0.6028, 0.4629], ["O", 0.9954, 0.7267, 0.531], ["Si", 0.6885, 0.7094, 0.1507], ["O", 0.1581, 0.1104, 0.7867], ["O", 0.7533, 0.1852, 0.5942], ["Si", 0.8548, 0.478, 0.6737], ["O", 0.4043, 0.6897, 0.6505], ["O", 0.2973, 0.2969, 0.1784], ["Ti", 0.6112, 0.9239, 0.5522], ["O", 0.2689, 0.0036, 0.6175], ["O", 0.3969, 0.4906, 0.2305], ["O", 0.494, 0.8752, 0.0265], ["O", 0.969, 0.5385, 0.0516], ["O", 0.0036, 0.74, 0.1383], ["O", 0.8625, 0.1887, 0.0849], ["Ti", 0.5183, 0.3117, 0.4203], ["O", 0.3525, 0.0451, 0.0968], ["O", 0.9306, 0.3346, 0.9092], ["O", 0.5713, 0.1937, 0.3553], ["O", 0.9722, 0.4151, 0.6835], ["O", 0.1854, 0.6646, 0.2634], ["Ti", 0.977, 0.8554, 0.4411], ["Ti", 0.3388, 0.7001, 0.5095], ["Ti", 0.7411, 0.4312, 0.3368], ["Ti", 0.2172, 0.2345, 0.0628], ["O", 0.4465, 0.6534, 0.4082], ["O", 0.3776, 0.338, 0.3797], ["Si", 0.165, 0.5682, 0.3548], ["Ti", 0.0355, 0.0332, 0.7974], ["O", 0.0673, 0.9142, 0.5601], ["Si", 0.3154, 0.39, 0.2703], ["O", 0.2458, 0.7076, 0.8745], ["Si", 0.919, 0.6604, 0.0716], ["O", 0.3595, 0.1678, 0.7309], ["O", 0.5816, 0.44, 0.3538], ["O", 0.1134, 0.3172, 0.5109], ["Si", 0.4669, 0.7785, 0.7289], ["O", 0.8249, 0.5601, 0.7749], ["O", 0.892, 0.806, 0.718], ["Ti", 0.0674, 0.1976, 0.426], ["O", 0.1891, 0.5187, 0.663], ["O", 0.8932, 0.7207, 0.9551], ["O", 0.2429, 0.9382, 0.9367], ["O", 0.7563, 0.1484, 0.8654], ["O", 0.0248, 0.6587, 0.7628], ["O", 0.0352, 0.5586, 0.3844], ["O", 0.2026, 0.8872, 0.1395], ["Ti", 0.6429, 0.0482, 0.8647], ["O", 0.7024, 0.8187, 0.2257], ["O", 0.1082, 0.3326, 0.0533], ["O", 0.6007, 0.6279, 0.2131], ["Ti", 0.8765, 0.1958, 0.9384], ["Ti", 0.8458, 0.0691, 0.5759], ["Si", 0.7127, 0.3075, 0.573], ["O", 0.8025, 0.5586, 0.3528], ["O", 0.5746, 0.0409, 0.2059], ["O", 0.5629, 0.0956, 0.9823], ["O", 0.8625, 0.9516, 0.4462], ["O", 0.5645, 0.8304, 0.6584], ["O", 0.1692, 0.0846, 0.4237], ["Ti", 0.9124, 0.6194, 0.4414]]}, "structure_after_r2scan": {"lattice_angstrom": [[12.257, 0.088, -0.301], [0.088, 12.225, -0.365], [-0.301, -0.365, 12.238]], "sites_fractional": [["Ti", 0.432, 0.0581, 0.6651], ["O", 0.7988, 0.6478, 0.132], ["O", 0.9501, 0.1412, 0.504], ["Ti", 0.1152, 0.79, 0.2288], ["Ti", 0.2347, 0.8274, 0.8437], ["Ti", 0.164, 0.599, 0.7963], ["O", 0.868, 0.7526, 0.385], ["Ti", 0.7416, 0.8514, 0.3757], ["Ti", 0.8739, 0.2098, 0.2271], ["O", 0.2037, 0.449, 0.2952], ["Si", 0.6496, 0.0827, 0.2986], ["O", 0.5786, 0.3248, 0.5355], ["O", 0.6597, 0.9975, 0.3963], ["Si", 0.232, 0.9829, 0.0853], ["Ti", 0.4912, 0.0131, 0.0798], ["Si", 0.5891, 0.8266, 0.9336], ["Ti", 0.0429, 0.7836, 0.6814], ["O", 0.0843, 0.887, 0.8042], ["Ti", 0.0256, 0.4316, 0.9763], ["O", 0.5451, 0.0689, 0.7724], ["O", 0.8691, 0.5455, 0.5579], ["O", 0.113, 0.4958, 0.8855], ["O", 0.7722, 0.1171, 0.2742], ["Ti", 0.206, 0.9466, 0.507], ["O", 0.1751, 0.2993, 0.756], ["O", 0.1567, 0.0941, 0.0935], ["Si", 0.2466, 0.1946, 0.7929], ["O", 0.9252, 0.053, 0.6957], ["O", 0.754, 0.3967, 0.6526], ["O", 0.6724, 0.9241, 0.9103], ["O", 0.8085, 0.3447, 0.2193], ["O", 0.004, 0.2139, 0.3037], ["O", 0.5482, 0.766, 0.8156], ["O", 0.6509, 0.811, 0.4686], ["Ti", 0.8837, 0.6956, 0.813], ["O", 0.5055, 0.0745, 0.5461], ["O", 0.7614, 0.3415, 0.4411], ["O", 0.6458, 0.742, 0.0171], ["O", 0.291, 0.8233, 0.4548], ["Ti", 0.5042, 0.5643, 0.2761], ["O", 0.3611, 0.8611, 0.7818], ["O", 0.7204, 0.9826, 0.6185], ["O", 0.9997, 0.1125, 0.9061], ["O", 0.1846, 0.7349, 0.705], ["Ti", 0.1116, 0.3823, 0.6549], ["O", 0.2673, 0.2067, 0.926], ["O", 0.0739, 0.8629, 0.3556], ["O", 0.2465, 0.5959, 0.4605], ["O", 0.9968, 0.7209, 0.5398], ["Si", 0.6824, 0.7106, 0.1409], ["O", 0.167, 0.091, 0.7587], ["O", 0.7479, 0.1882, 0.5819], ["Si", 0.8558, 0.4796, 0.6681], ["O", 0.4189, 0.7032, 0.6296], ["O", 0.2988, 0.2929, 0.1663], ["Ti", 0.6039, 0.9515, 0.5413], ["O", 0.3001, 0.9905, 0.6089], ["O", 0.3922, 0.4882, 0.2112], ["O", 0.489, 0.8831, 0.0003], ["O", 0.9724, 0.545, 0.0622], ["O", 0.9926, 0.7479, 0.1529], ["O", 0.8872, 0.1755, 0.0859], ["Ti", 0.5272, 0.3169, 0.3956], ["O", 0.3529, 0.0307, 0.1226], ["O", 0.9153, 0.3453, 0.9176], ["O", 0.5788, 0.1935, 0.3309], ["O", 0.9696, 0.4136, 0.6883], ["O", 0.1795, 0.663, 0.2684], ["Ti", 0.9757, 0.8488, 0.4587], ["Ti", 0.3533, 0.6969, 0.4893], ["Ti", 0.7455, 0.4248, 0.325], ["Ti", 0.2077, 0.2269, 0.0591], ["O", 0.4552, 0.6494, 0.3862], ["O", 0.3854, 0.3461, 0.364], ["Si", 0.1666, 0.5657, 0.3531], ["Ti", 0.0412, 0.0323, 0.7895], ["O", 0.077, 0.9044, 0.5768], ["Si", 0.3165, 0.3923, 0.2568], ["O", 0.2427, 0.693, 0.8968], ["Si", 0.9141, 0.6641, 0.0767], ["O", 0.3566, 0.1776, 0.7272], ["O", 0.5872, 0.4396, 0.3269], ["O", 0.1145, 0.3087, 0.5215], ["Si", 0.4603, 0.801, 0.7174], ["O", 0.8217, 0.5665, 0.7662], ["O", 0.8923, 0.8039, 0.7235], ["Ti", 0.0653, 0.1858, 0.4399], ["O", 0.1908, 0.5069, 0.6774], ["O", 0.8918, 0.7204, 0.9609], ["O", 0.2338, 0.9264, 0.9633], ["O", 0.758, 0.1558, 0.8814], ["O", 0.0216, 0.6559, 0.7738], ["O", 0.0399, 0.5568, 0.3845], ["O", 0.1948, 0.8896, 0.1653], ["Ti", 0.6378, 0.0686, 0.8855], ["O", 0.6969, 0.8115, 0.233], ["O", 0.1013, 0.3284, 0.0511], ["O", 0.5922, 0.6273, 0.1844], ["Ti", 0.8863, 0.2029, 0.9428], ["Ti", 0.8414, 0.0699, 0.5747], ["Si", 0.7118, 0.3101, 0.5574], ["O", 0.8057, 0.5523, 0.346], ["O", 0.5861, 0.0181, 0.1973], ["O", 0.5484, 0.1113, 0.9962], ["O", 0.86, 0.9455, 0.4608], ["O", 0.507, 0.8947, 0.6424], ["O", 0.1643, 0.0706, 0.4391], ["Ti", 0.9159, 0.6127, 0.4424]]}, "run_times": ["r²SCAN and HSE06 on the channel's crystal in our DFT code (4 atoms): 11 s on 16 vCPUs (Intel Xeon).", "melt and quench of the insulator on the channel with PET-MAD, 10 runs (288 atoms): 928 to 2,780 s each on 16 vCPUs (AMD EPYC, Intel Xeon).", "r²SCAN relaxation of the stack in our DFT code, 10 runs (378 atoms): 370 to 605 s each on 16 vCPUs (AMD EPYC, Intel Xeon).", "melt, quench and vibrations of the glass with PET-MAD, on its energy's gradient, 6 runs (108 atoms): 2,874 to 3,163 s each on 4 vCPUs (Intel Xeon).", "r²SCAN relaxation of the glass in our DFT code, 6 runs (108 atoms): 190 to 304 s each on 16 vCPUs (AMD EPYC).", "levels of the glass in our DFT code, once with HSE06 and twice with dielectric-dependent PBE0, 6 runs (108 atoms): 334 to 1,108 s each on 16 vCPUs (AMD EPYC, Intel Xeon)."]}